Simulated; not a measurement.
{"formula": "GaAl3Sb4", "space_group": "P-43m", "property": "point defect", "of": {"defect": "Pr on Ga's site"}, "method": {"name": "HSE06 supercell at one k-point, with the atoms held where r²SCAN+rVV10 left them after a search in PBEsol, and corrected for its size, with the 4f electrons of Pr held in the core, as many as Pr³⁺ has", "program": "VASP 6.6.1, with our DFT code for the band gap and the permittivities, and pydefect 0.10.1 for the correction", "known_error": "This sort of defect wasn't checked systematically, but donors' levels deeper than 0.1 eV were 0.3 eV from measured ones on average, and anion vacancies' 0.5 eV; any level at which the 4f shell of Pr gains or loses an electron is missing, and so is any charge that needs one."}, "notes": ["Charges from +2 to −4 were calculated, in a supercell of 48 atoms whose images lie 10.6 Å apart. There, at one mean-value k-point, away from Γ, VASP relaxed 27 defect structures with PBEsol, and then, with r²SCAN+rVV10, the best at each charge that the defect held. A relaxation stops, often at its first step in the second functional, once it is predicted to gain under 4 meV more in the first or 8 meV in the second, and that gain is counted. One that runs out of steps may have up to 50 meV left. The size correction (after Kumagai and Oba) uses a static permittivity of 12.5.", "The 4f electrons of Pr are held in the core, so any band edge, level or trapping that they would bring is left out.", "An electron that might trap itself beside it wasn't sought. Only the nearest neighbours are listed, so longer bonds may be left out.", "The remaining notes are on the crystal's structure and ground state.", "Without spin–orbit coupling, a narrow gap in r²SCAN+rVV10 of a compound of Sb, Te, Hg or Tl can be too wide as well as too narrow.", "With spin–orbit coupling a gap in r²SCAN+rVV10 is usually too narrow, so it needn't be nearer the real one than the gap without."], "values": {"host_band_gap_eV": 1.12, "stable_charges": [0], "transition_levels": []}, "structure": {"cell": {"a": 6.146}, "sites": [["Ga", "1a", 0, 0, 0], ["Al", "3c", 0, 0.5, 0.5], ["Sb", "4e", 0.2494, 0.2494, 0.2494]], "relaxed_in": "r²SCAN+rVV10", "starting_structure": "an ordered model of a disordered alloy, made by putting other elements into a structure from the Materials Project or the Crystallography Open Database and relaxing it with the learned potential PET-OMat"}, "ground_state": {"method": "r²SCAN+rVV10", "program": "our DFT code", "energy_above_hull_meV_per_atom": 2, "magnetic_order": "none"}, "notes_on_the_results": {"notes": ["VASP then ran HSE06 on three of the defect's structures and on the perfect cell, with the atoms held. Those are the states that were stable in r²SCAN or might become so, and the hybrid hasn't tested any other charge. The valence-band top is the perfect cell's highest level, moved by r²SCAN's step from its k-point to the true top, and the gap of 1.1 eV is HSE06's by our DFT code. These values leave out spin–orbit coupling, which narrows the ground state's gap by 0.21 eV.", "The defect is neutral at every Fermi level, with no level found in the gap. No positive state was found to be stable in the gap (though the crossing (+1/0) lies only 0.25 eV inside the valence band). No negative state was found to be stable in the gap (though the crossing (0/−1) lies only 0.44 eV inside the conduction band).", "Counting from the valence-band top, the study from r²SCAN+rVV10's energies, in the same gap, has no level in the gap.", "At a charge of 0, it has 3 Sb at 3.00 Å and 3 Al at 3.35 Å, where Ga had 4 Sb at 2.65 Å, and lies 1.6 Å off the site."]}, "run_times": {"this_property": ["Our DFT code, r²SCAN single point, 2 runs (8 atoms): 5 s (54 k-points) and 8 s (256 k-points) on 4 vCPUs (AMD EPYC).", "Our DFT code, r²SCAN single point with band energies, 3 runs (8 atoms, 5×5×5 k-mesh): from 6 s (bands at 4 k-points) to 11 s (bands at 36 k-points) on 4 vCPUs (AMD EPYC), summing to 23 s.", "Our DFT code, HSE06 single point (8 atoms, 54 k-points): 17 s on 16 vCPUs (AMD EPYC).", "Our DFT code, r²SCAN DFPT Γ-point phonons, permittivity and Born charges with their ground state (8 atoms, 5×5×5 k-mesh, 7×7×7 k-mesh for the density and further k-points of its own for the field's response): 27 s on 16 vCPUs (AMD EPYC).", "pydefect, finite-size charge corrections, 32 runs: 2 to 3 s each on 4 vCPUs (AMD EPYC), summing to 73 s.", "Its runs, timed or not, include those on the perfect crystal, and the semilocal search for the defect's structures."]}}